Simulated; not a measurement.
{"formula": "Cu2GeO3", "space_group": "Cc", "property": "Pockels effect", "method": {"name": "r²SCAN perturbation theory for χ⁽²⁾, the Raman tensors, the Born charges and the vibrations at Γ, in a clamped cell at 0 K and at low optical frequency", "program": "The DFT code, with our own scripts for combining those by Veithen, Gonze and Ghosez's formula", "known_error": "The error of these figures isn't known, since our tests against measurement counted no such run."}, "notes": ["Copper's filled 3d levels lie too high in r²SCAN, which often makes the gap far too narrow, so the electrons' response may be several times too large.", "The remaining notes are on the crystal's structure and ground state.", "r²SCAN binds monovalent Cu in oxides too weakly against divalent Cu and the metal, by about 0.1 eV for each Cu atom in our test against measurement. So it makes Cu₂O unstable against CuO and Cu, though the real one is stable.", "r²SCAN puts Cu's and Ag's filled d levels too high, so such a compound's gap is typically 0.8 to 1.5 eV too narrow, and can close."], "caution": "Some of these results are doubtful; see the notes after them.", "structure": {"cell": {"a": 5.486, "b": 10.647, "c": 5.364, "beta": 107.81}, "sites": [["Cu", "4a", 0, 0.1282, 0], ["Cu", "4a", 0.1721, 0.197, 0.6086], ["Ge", "4a", 0.556, 0.0827, 0.4561], ["O", "4a", 0.1832, 0.4618, 0.2957], ["O", "4a", 0.2072, 0.2769, 0.9268], ["O", "4a", 0.2228, 0.0807, 0.3657]], "relaxed_in": "r²SCAN", "starting_structure": "a calculated one from the Open Quantum Materials Database"}, "values": {"largest_r_pm_per_V": null, "largest_n3r_pm_per_V": null, "largest_n3r_over_the_permittivity_along_the_field_pm_per_V": null}, "ground_state": {"method": "r²SCAN", "program": "dft", "energy_above_hull_meV_per_atom": 182, "magnetic_order": "none"}, "notes_on_the_results": {"notes": ["This run failed a check, so its figures are only in these notes, as calculated, and aren't given as values. In r²SCAN the least direct gap is only 0.47 eV, under our limit of 0.7 eV, below which a response of third order depends strongly on the gap, and may not be converged.", "The electrons' response keeps r²SCAN's own gap, which is about 0.4 eV on its k-mesh, though a mesh can miss the band edges. The cell is clamped, as above its acoustic resonances, so the part that a piezoelectric strain adds is left out.", "r in pm/V, with its electrons' and its ions' parts in brackets, and x along a, y along b and z normal to both: r₃₃ = +31.6 (+33.0, −1.32), r₁₁ = −20.0 (−21.4, +1.42), r₂₁ = −10.3 (−6.51, −3.77), r₃₁ = +6.62 (+7.64, −1.02), r₅₃ = +6.13 (+5.99, +0.14), r₆₂ = −5.48 (−5.83, +0.35), and the other independent entries are smaller.", "The largest coefficient for any polarisation of the light and direction of the field is 33.4 pm/V, for light polarised at θ = 10° from z and φ = 0° from x, and a field at θ = 11° from z and φ = 0° from x. The clamped permittivity along that field is 9.59.", "Of that coefficient, taken as positive, the electrons give +34.7 pm/V and the ions −1.29. The ions' largest parts come from the vibrations at 529 cm⁻¹ (+2.33 pm/V, with its kinetic energy 84% on O and 10% on Ge), 408 cm⁻¹ (+1.28 pm/V, with 83% on O and 11% on Ge) and 100 cm⁻¹ (−1.12 pm/V, with 76% on Cu and 17% on O).", "The electrons' refractive index n at low frequency is 2.330 for light polarised along b; 2.403 at θ = 34° from z and φ = 180° from x; 2.519 at θ = 56° from z and φ = 0° from x (x lies along a, and z is normal to a and b). A field E changes the refractive index n by −n³rE/2.", "The product n³r reaches 497 pm/V, for about the same light and field as r.", "The ratio of n³r to the clamped permittivity along the field reaches 51.9 pm/V, for about the same light and field as r.", "The remaining notes are on the crystal's structure and ground state.", "The crystal's relaxation moved far from the starting structure.", "Another structure of this formula, one built by analogy in space group P2_12_12_1, lies 12 meV per atom below the crystal."]}, "run_times": {"this_property": ["r²SCAN DFPT Raman tensors and χ⁽²⁾ with their ground state (12 atoms, 5×5×5 k-mesh, 10×10×10 k-mesh for the density and further k-points of its own for the field's response): 19 min on 16 vCPUs (AMD EPYC).", "r²SCAN DFPT Γ-point phonons, permittivity and Born charges with their ground state (12 atoms, 270 k-points, further k-points of its own for the field's response): 4.3 min on 16 vCPUs (AMD EPYC).", "Together these used 6.1 vCPU-hours."]}}